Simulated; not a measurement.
{"formula": "Nb7B6C3", "space_group": "Cmmm", "property": "thermal expansion", "method": {"name": "the quasi-harmonic approximation to first order (Grüneisen's relation), by finite displacements in r²SCAN", "program": "The DFT code for the forces and stresses, with our own scripts for the phonons and their sums", "known_error": "In our test of r²SCAN on 24 metals, mostly elements, the mean coefficient near 300 K was typically 10% from the measured one, and nine in ten were within 27%, while along an axis r²SCAN and PBEsol differed by up to 7 × 10⁻⁶/K in seven metals, and by 17 in a layered one."}, "notes": ["The phonons are frozen waves at 4 special wavevectors, in supercells of up to 32 atoms, with the crystal pulled and pushed by up to 0.8%.", "The modes and the stiffness are kept as at 0 K, so above 300 K a real crystal's coefficient usually rises further than these do.", "The full quasi-harmonic approximation, which lets the crystal soften as it swells and here, as a simplification, takes each frequency as a straight line in the strain, is no surer than the first order.", "In our test, a finer set of wavevectors typically moved the Grüneisen parameter of a group of modes by under 0.1, but by up to 0.4, and its mean frequency by up to 6%.", "The listed modes are at the volume of 0 K, and their Grüneisen parameters are for pressure from all sides. A single mode's is less sure than a group's, above all at a low frequency.", "In a metal the axes are much less sure than their mean.", "Left out are defects, melting and other changes of phase, and any anharmonicity beyond the modes' shift with strain.", "A mean coefficient is over the directions, and at one temperature unless a range is named. The bulk moduli are Reuss's bound. Those at 0 and 300 K are the static lattice's at those temperatures' volumes, so they have only the softening that comes from swelling. The modes are grouped by frequency, and their Grüneisen parameters are weighted by heat capacity. Those, the thermal pressures and any compliances are at the volume of 0 K with zero-point motion, and the mean coefficient is the thermal pressure over three times the modulus there.", "Wavevectors q are in the reciprocal axes of the conventional cell. After ≡ comes the shortest equivalent one."], "caution": "Some of these results are doubtful; see the notes after them.", "structure": {"cell": {"a": 3.136, "b": 33.155, "c": 3.246}, "sites": [["Nb", "2a", 0, 0, 0], ["Nb", "4i", 0, 0.1306, 0], ["Nb", "4i", 0, 0.2905, 0], ["Nb", "4j", 0, 0.4323, 0.5], ["B", "4j", 0, 0.1817, 0.5], ["B", "4j", 0, 0.2365, 0.5], ["B", "4j", 0, 0.3477, 0.5], ["C", "2c", 0.5, 0, 0.5], ["C", "4i", 0, 0.066, 0]], "relaxed_in": "r²SCAN", "starting_structure": "a measured one from the Crystallography Open Database"}, "values": {"mean_linear_expansion_at_300_K_1e-6_per_K": 5.7, "expansion_by_axis_at_300_K_1e-6_per_K": {"a": 4.3, "b": 5.6, "c": 7.2}, "thermal_pressure_by_axis_at_300_K_MPa_per_K": {"a": 4.4, "b": 5.0, "c": 5.3}, "compliances_at_0_K_per_TPa": {"S11": 2.02, "S22": 1.94, "S33": 2.32, "S12": -0.3, "S13": -0.59, "S23": -0.5}, "mean_linear_expansion_by_temperature_1e-6_per_K": {"100 K": null, "200 K": 4.4, "300 K": 5.7, "400 K": 6.5, "500 K": 6.9, "700 K": 7.4, "1000 K": 7.7, "1300 K": 7.8}, "mean_linear_expansion_from_300_to_1000_K_1e-6_per_K": 7.1, "fully_quasi_harmonic_expansion_at_300_K_1e-6_per_K": 5.9, "mean_gruneisen_parameter_at_300_K": 1.78, "mean_frequency_by_third_of_the_modes_cm-1": {"lowest": 185, "middle": 433, "highest": 654}, "gruneisen_parameter_by_third_of_the_modes": {"lowest": 2.0, "middle": 1.6, "highest": 1.5}, "part_of_mean_expansion_by_third_of_the_modes_1e-6_per_K": {"lowest": 2.9, "middle": 1.7, "highest": 1.1}, "thermal_pressure_at_300_K_MPa_per_K": 4.9, "zero_point_swelling_percent_of_volume": 0.66, "volume_at_300_K_Å3_per_atom": 10.65, "density_at_300_K_g_per_cm3": 7.32, "static_bulk_modulus_GPa": 293, "bulk_modulus_at_0_K_GPa": 287, "bulk_modulus_at_300_K_GPa": 284, "heat_capacity_at_constant_pressure_at_300_K_J_per_K_mol_atoms": 17.8, "specific_heat_at_300_K_J_per_g_K": 0.379, "electrons_part_of_heat_capacity_J_per_K_mol_atoms": 0.1, "calculated_wavevectors": [{"at": "q = (1, 0, 0) ≡ (0, 1, 0)", "percent_of_zone": 25.0, "modes_as_cm-1_and_gruneisen_parameter": [[48, 0.8], [49, 0.8], [53, 1.1], [55, 1.3], [80, 2.0], [91, 1.9], [143, 1.2], [143, 1.0], [144, 1.1], [152, 1.2], [162, 3.3], [194, 1.79], [196, 1.18], [196, 1.27], [204, 1.41], [211, 2.08], [212, 1.46], [213, 1.65], [224, 1.85], [268, 1.76], [279, 1.79], [431, 1.69], [457, 1.69], [457, 1.55], [482, 2.23], [486, 1.56], [510, 1.93], [510, 1.57], [511, 2.04], [513, 2.01], [522, 1.81], [525, 1.53], [526, 1.83], [538, 1.42], [544, 1.68], [548, 1.68], [554, 1.32], [582, 1.42], [591, 1.39], [604, 1.21], [625, 1.69], [646, 1.38], [651, 1.85], [690, 1.57], [690, 1.61], [733, 1.64], [763, 1.63], [775, 1.52]]}, {"at": "q = (1, 0, 1/2) ≡ (0, 1, 1/2)", "percent_of_zone": 25.0, "modes_as_cm-1_and_gruneisen_parameter": [[116, 5.2], [126, 4.0], [137, 3.3], [145, 3.8], [157, 3.3], [183, 1.62], [203, 2.57], [207, 1.86], [212, 1.5], [214, 2.16], [219, 1.99], [222, 1.64], [224, 1.98], [228, 1.81], [238, 1.6], [246, 1.75], [247, 1.46], [251, 1.92], [254, 1.54], [266, 1.51], [273, 1.85], [402, 1.82], [408, 1.84], [453, 1.5], [479, 1.45], [492, 1.26], [532, 1.39], [560, 1.27], [569, 1.46], [574, 1.43], [577, 1.45], [587, 1.47], [599, 1.53], [601, 1.56], [608, 1.32], [609, 1.41], [614, 1.5], [623, 1.47], [630, 1.42], [634, 1.25], [637, 1.55], [655, 1.3], [689, 1.61], [702, 1.54], [710, 1.52], [719, 1.67], [747, 1.55], [754, 1.69]]}, {"at": "q = (1/2, 1/2, 0)", "percent_of_zone": 25.0, "modes_as_cm-1_and_gruneisen_parameter": [[141, 3.4], [145, 2.6], [147, 3.3], [151, 3.6], [164, 3.1], [181, 1.59], [201, 1.79], [207, 1.64], [220, 2.04], [220, 2.03], [220, 1.64], [229, 1.77], [231, 2.1], [243, 1.51], [244, 1.5], [256, 1.92], [257, 1.82], [269, 1.79], [270, 1.79], [277, 1.84], [291, 1.89], [418, 1.59], [419, 1.59], [540, 1.42], [540, 1.43], [553, 1.14], [553, 1.14], [561, 1.56], [562, 1.56], [568, 1.52], [570, 1.2], [570, 1.49], [590, 1.57], [595, 1.44], [597, 1.44], [628, 1.51], [632, 1.34], [638, 1.74], [646, 1.32], [653, 1.41], [654, 1.42], [678, 1.28], [680, 1.27], [697, 1.57], [722, 1.52], [722, 1.52], [740, 1.75], [740, 1.75]]}, {"at": "q = (1/2, 1/2, 1/2)", "percent_of_zone": 25.0, "modes_as_cm-1_and_gruneisen_parameter": [[149, 3.3], [173, 1.94], [196, 2.16], [199, 2.28], [209, 1.67], [216, 1.75], [225, 2.0], [225, 2.0], [231, 1.99], [235, 1.74], [237, 1.56], [241, 1.74], [242, 1.78], [245, 1.62], [246, 1.69], [251, 1.44], [251, 1.44], [252, 1.88], [255, 1.78], [269, 1.5], [276, 1.37], [445, 1.34], [447, 1.32], [482, 2.33], [504, 2.04], [535, 1.21], [535, 1.18], [537, 1.84], [554, 1.7], [559, 1.62], [562, 1.6], [585, 1.4], [585, 1.39], [598, 1.16], [603, 1.47], [603, 1.46], [627, 1.44], [629, 1.54], [630, 1.54], [632, 1.24], [650, 1.59], [669, 1.35], [669, 1.36], [675, 1.67], [704, 1.43], [704, 1.43], [739, 1.78], [739, 1.78]]}]}, "measured": ["Measured: volume 10.53 Å³/atom (diffraction)."], "ground_state": {"method": "r²SCAN", "program": "dft", "energy_above_hull_meV_per_atom": 0, "magnetic_order": "none"}, "notes_on_the_results": {"notes": ["The wavevectors were chosen by the learned potentials PET-OMAD and PET-MAD, which give 5.8 and 5.5 × 10⁻⁶/K for the mean coefficient at 300 K, on structures that the potentials relaxed and DFT didn't. To judge by them, this set may miss the mean coefficient by 0.2 × 10⁻⁶/K, and an axis by 1.1.", "At 100 K these wavevectors give a mean coefficient of 2.2 × 10⁻⁶/K, which may be far off and isn't counted as a result, since they stand poorly for the lowest modes.", "No mode at these wavevectors has a negative Grüneisen parameter.", "In DFT the crystal has no imaginary mode at the wavevectors that were calculated for these numbers, near the volume that zero-point motion gives it. The electrons are smeared by 0.25 eV, which can hide an instability that comes from states near the Fermi level. The crystal is stable throughout the zone in the learned potentials PET-OMAD, PET-MAD and PET-OMat, on structures that the potentials relaxed and DFT didn't.", "A separate calculation of its harmonic spectrum, by frozen waves, found no imaginary mode at its own wavevectors."]}, "run_times": {"this_property": ["The learned potential PET-OMAD, relaxation, and quasi-harmonic phonons in supercells (16-atom unit cell): 10 min on 4 vCPUs (AMD EPYC).", "The learned potential PET-MAD, relaxation, and quasi-harmonic phonons in supercells (16-atom unit cell): 11 min on 4 vCPUs (AMD EPYC).", "The learned potential PET-OMat, relaxation, and quasi-harmonic phonons in supercells (16-atom unit cell): 7.7 min on 4 vCPUs (AMD EPYC).", "r²SCAN single point, 312 runs: from 5 s (16 atoms, 480 k-points) to 3.1 min (32 atoms, 96 k-points) on 16 vCPUs, summing to 3.0 h.", "Together these used 49 vCPU-hours."]}}